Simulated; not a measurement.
{"formula": "Co3SnB", "space_group": "Pm-3m", "property": "surface energy and work function", "of": {"face": "(1 1 1)", "terminations": ["B, with Co3Sn at 1.11 Å beneath it as cut", "Co3Sn, with B at 1.11 Å beneath it as cut"]}, "method": {"name": "r²SCAN on a slab", "program": "dft", "known_error": "In our r²SCAN tests on four faces of Fe and Ni, work functions were 0.25 to 1.0 eV too low, and Fe's mean surface energy matched measurement; other magnets' are untested."}, "notes": ["The slab was started in the crystal's magnetic order, and no other was tried at the face.", "The surface stress is rough: in our test on one face of a metal, it went from 0.8 to 1.9 N/m with the mesh and the thickness.", "The moments are sizes, for each element's outermost atoms, however deep those lie. Each is within a sphere whose radius is about 0.4 of its atom's shortest bond, so a change in that bond at the face changes the value by that alone.", "The cut breaks 23.3 Co–Co (2.73 Å), 23.3 Co–Sn (2.73 Å) and 11.6 Co–B (1.93 Å) bonds per nm², for the two new faces together.", "The slab's two sides differ, so its energy and stress are their means, and any pair of numbers is in the order of the terminations.", "The slab is bare and stoichiometric. A learned potential (PET-OMat) chose its cut and starting positions, from which r²SCAN relaxed it, with its middle held. A reconstruction may have been missed, and no other thickness was tried.", "The values leave out spin–orbit coupling.", "The remaining notes are on the crystal's structure and ground state.", "r²SCAN puts the magnetic metals Cr, Fe and Co too low in energy beside many of their compounds, so one that has been made can seem unstable, most of all where that element is among its competing phases. r²SCAN puts grey tin, the reference for Sn, about 0.1 eV per atom too far below white tin, the metal (against the real difference in Mehl et al., arXiv:2010.07168). So a metal's formation energy can be about 0.1 eV too high for each Sn atom, as our fit to measured intermetallics also finds, with a wide scatter. That changes its energy above the hull only where elemental Sn is a competing phase.", "r²SCAN can give a metal moments that are too large, or that the real one lacks, and can choose the wrong order."], "structure": {"cell": {"a": 3.857}, "sites": [["Co", "3c", 0, 0.5, 0.5], ["Sn", "1a", 0, 0, 0], ["B", "1b", 0.5, 0.5, 0.5]], "relaxed_in": "r²SCAN", "starting_structure": "a calculated one from the Alexandria database", "slab": {"atoms": 25, "thickness_A": 11.1, "surface_cell": {"a": 5.45, "b": 5.45, "gamma": 60.0}}}, "values": {"mean_surface_energy_J_per_m2": 1.88, "work_function_eV": [4.97, 4.37], "mean_tensile_surface_stress_averaged_over_directions_N_per_m": 2.6, "outer_atoms_move_out_from_slab_middle_A": [{"B": 0.05}, {"Co": -0.07, "Sn": 0.13}], "moment_within_spheres_of_topmost_atoms_μB": [{"Co": 1.07}, {"Co": 1.66}], "their_moment_within_spheres_in_the_crystal_μB": [{"Co": 1.01}, {"Co": 1.01}]}, "ground_state": {"method": "r²SCAN", "program": "dft", "energy_above_hull_meV_per_atom": 136, "magnetic_order": "ferromagnetic"}, "notes_on_the_results": {"notes": ["Another cut of this face gives 1.85 J/m²."]}, "run_times": {"this_property": ["The learned potential PET-OMat, first guess at the structure, which DFT may not use (5 atoms): 12 s on 4 vCPUs (AMD EPYC).", "The learned potential PET-OMat, screening and relaxations of candidate slabs, 3 runs (at most 96 atoms): from 34 s (1 face) to 2.0 min (7 faces) on 16 vCPUs (AMD EPYC), summing to 3.4 min.", "r²SCAN relaxation in a fixed cell (15 atoms, 100 k-points, spin-polarised, cell with vacuum, 4 steps): 42 s on 4 vCPUs (AMD EPYC 9R45).", "r²SCAN relaxation in a fixed cell, 4 runs (spin-polarised, cell with vacuum): from 27 s (25 atoms, 49 k-points, 4 steps) to 1.8 min (50 atoms, 28 k-points, 5 steps) on 16 vCPUs (AMD EPYC), summing to 3.8 min.", "r²SCAN single point, 7 runs (spin-polarised): from 26 s (15 atoms, 225 k-points, cell with vacuum) to 2.3 min (50 atoms, 60 k-points, cell with vacuum) on 16 vCPUs, summing to 8.5 min.", "r²SCAN single point, 3 runs (5 atoms, spin-polarised): from 17 s (3,000 k-points) to 41 s (3,600 k-points) on 4 vCPUs, summing to 83 s.", "Together these used 4.3 vCPU-hours.", "These runs were for 5 cuts of its faces together."]}}